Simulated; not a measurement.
{"formula": "La3BeSbS7", "space_group": "P6_3", "property": "electric field gradients and quadrupole couplings", "method": {"name": "r²SCAN", "program": "dft", "known_error": "In our tests on 74 crystals, 83 quadrupole couplings of various elements lay typically 10% from the measured ones, and within 25% four times in five, though small ones can be far off."}, "notes": ["The gradients are for atoms at rest. Vzz is the tensor's principal value of largest size. A coupling is the size of eQVzz/h, for the isotope's tabulated quadrupole moment Q (Stone, IAEA, INDC(NDS)-0833, 2021). A site's number counts its element's sites in the structure's order.", "Spin–orbit coupling is left out, which can move the gradients at and beside Sb. In our tests it moved some heavy elements' by next to nothing, and Bi's in Bi₂Se₃ by over half.", "The remaining notes are on the crystal's structure and ground state.", "The gap in r²SCAN is typically 20 to 30% too narrow, by our tests."], "structure": {"cell": {"a": 10.232, "c": 6.36}, "sites": [["La", "6c", 0.143, 0.3977, 0], ["Be", "2b", "1/3", "2/3", 0.4124], ["Sb", "2a", 0, 0, 0.2383], ["S", "2b", "1/3", "2/3", 0.7576], ["S", "6c", 0.0973, 0.2521, 0.5632], ["S", "6c", 0.1142, 0.5917, 0.2822]], "relaxed_in": "r²SCAN", "starting_structure": "a calculated one from the Materials Project"}, "values": {"sites": {"La": {"Vzz_1e21_V_per_m2": -7.98, "asymmetry": 0.66, "isotope": "139La", "quadrupole_coupling_size_MHz": 39.7, "highest_NQR_line_MHz": 8.12}, "Be": {"Vzz_1e21_V_per_m2": 0.126, "asymmetry": 0.0, "isotope": "9Be", "quadrupole_coupling_size_MHz": 0.162, "highest_NQR_line_MHz": 0.081}, "Sb": {"Vzz_1e21_V_per_m2": -11.2, "asymmetry": 0.0, "Vzz_axis": "along c", "isotope": "121Sb", "quadrupole_coupling_size_MHz": 147, "highest_NQR_line_MHz": 44.0}, "S1": {"Vzz_1e21_V_per_m2": 2.7, "asymmetry": 0.0, "isotope": "33S", "quadrupole_coupling_size_MHz": 4.53, "highest_NQR_line_MHz": 2.27}, "S2": {"Vzz_1e21_V_per_m2": 9.31, "asymmetry": 0.13, "isotope": "33S", "quadrupole_coupling_size_MHz": 15.6, "highest_NQR_line_MHz": 7.83}, "S3": {"Vzz_1e21_V_per_m2": 2.04, "asymmetry": 0.75, "isotope": "33S", "quadrupole_coupling_size_MHz": 3.43, "highest_NQR_line_MHz": 1.87}}}, "ground_state": {"method": "r²SCAN", "program": "dft", "energy_above_hull_meV_per_atom": 96, "magnetic_order": "none"}, "notes_on_the_results": {"notes": ["By Löwdin's projections, Sb's p orbital along the axis of Vzz holds 0.89 electrons, and the two across it 0.78 each on average. These counts move charge from anions to cations, so they compare only between sites with like neighbours, and to about 0.03 electron. In our tests an imbalance of under 0.2 electron followed the gradient poorly."]}, "run_times": {"this_property": ["r²SCAN single point with electric field gradients (24 atoms, 96 k-points): 16 s on 16 vCPUs (AMD EPYC).", "r²SCAN single point (24 atoms, 96 k-points): 23 s on 16 vCPUs (AMD EPYC).", "Together these used 10 vCPU-minutes."]}}